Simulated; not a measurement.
{"formula": "KCuO", "space_group": "I4/mmm", "property": "electronic permittivity and Born charges", "method": {"name": "HSE06 perturbation theory, with the ions held, on the structure from r²SCAN", "program": "dft", "known_error": "In our tests of HSE06 on 19 crystals without moments, the electronic permittivity was typically 2% from the measured one, and at worst 35% too low."}, "notes": ["The indices and the reflectance, at normal incidence, hold well below the gap and above the vibrations, and the polarisability is by Clausius and Mossotti's relation. A single permittivity is a mean over directions, and the single index and the reflectance follow from the mean electronic permittivity. The principal indices are listed lowest first, and the birefringence is their spread.", "Tensors have x along a and y in the plane of a and b, and a Born tensor is that of the atom at its site's listed position, with a row for each direction of the field.", "The structure's stability wasn't tested in HSE06.", "The remaining notes are on the crystal's structure and ground state.", "r²SCAN puts Cu's and Ag's filled d levels too high, so such a compound's gap is typically 0.8 to 1.5 eV too narrow, and can close."], "values": {"electronic_permittivity": 3.22, "refractive_index": 1.8, "principal_refractive_indices": [1.697, 1.843, 1.843], "birefringence": 0.146, "reflectance_below_the_gap": 0.081, "electronic_polarisability_Å3_per_formula_unit": 5.96, "electronic_permittivity_tensor": [[3.4, 0, 0], [0, 3.4, 0], [0, 0, 2.88]], "born_charges_e": [{"site": "K", "mean": 1.2, "tensor": [[1.0, 0, 0], [0, 1.31, 0], [0, 0, 1.29]]}, {"site": "Cu", "mean": 0.27, "tensor": [[0.59, -0.84, 0], [-0.84, 0.59, 0], [0, 0, -0.37]]}, {"site": "O", "mean": -1.47, "tensor": [[-1.77, 0, 0], [0, -1.71, 0], [0, 0, -0.92]]}]}, "structure": {"cell": {"a": 9.246, "c": 5.487}, "sites": [["K", "8i", 0.3105, 0, 0], ["Cu", "8h", 0.3609, 0.3609, 0], ["O", "8j", 0.2218, 0.5, 0]], "relaxed_in": "r²SCAN", "starting_structure": "a measured one from the Crystallography Open Database"}, "ground_state": {"method": "r²SCAN", "program": "dft", "energy_above_hull_meV_per_atom": 0, "magnetic_order": "none"}, "run_times": {"this_property": ["HSE06 single point (12 atoms, 24 k-points): 14 s on 16 vCPUs (AMD EPYC).", "HSE06 DFPT permittivity and Born charges with their ground state (12 atoms, 24 k-points, further k-points of its own for the field's response): 63 s on 16 vCPUs (AMD EPYC).", "Together these used 21 vCPU-minutes."]}}